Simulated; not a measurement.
{"formula": "KHg2MnCl8", "space_group": "P-1", "property": "refractive index and optical absorption", "method": {"name": "r²SCAN+U+rVV10 by independent particles, moved to HSE06's gap, without excitons, local fields, phonons or spin–orbit coupling", "program": "dft", "known_error": "We have no test on magnets, and in our tests on 54 other crystals with direct gaps over 1.2 eV, it missed the refractive index measured below the gap by 3% on average."}, "notes": ["In a magnet one shift for all transitions is crude, and those within an ion's own shell, which colour many such crystals, are missing. If p, d or f levels of Hg form a band edge, spin–orbit coupling mixes them, which can brighten a weak or forbidden transition, though not one that parity forbids, and can shrink the spread between polarisations.", "The onsets share the error of HSE06's gap. In our tests on 44 magnetic insulators of 3d metals, HSE06 missed the measured gap, mostly an edge of absorption, by 0.7 eV on average, and was usually too wide.", "The remaining notes are on the crystal's structure and ground state.", "In our tests on five chlorides and bromides, the gap in r²SCAN with a U was up to 1.5 eV too narrow.", "r²SCAN+U+rVV10 can choose the wrong magnetic order, or give one to a crystal that really has none."], "caution": "The crystal's structure or ground state is in some doubt; see the notes after the results.", "values": {"refractive_index_at_long_wavelengths": 1.98, "electronic_permittivity": 3.9, "refractive_index_at_589_nm": 2.11, "refractive_index_at_589_nm_by_polarisation": {"at 47° from c": 1.95, "at 27° from b": 2.14, "at 30° from a": 2.22}, "birefringence_at_long_wavelengths": 0.186, "birefringence_at_589_nm": 0.276, "abbe_number": null, "onset_of_direct_absorption_at_1_per_μm_eV": 2.34, "onset_above_band_gap_eV": 0.1, "onset_of_direct_absorption_at_10_per_μm_eV": 3.02, "direct_absorption_at_589_nm_per_μm": 0, "efficiency_of_an_ideal_solar_cell_0.5_μm_thick_by_direct_absorption_percent": 14.3}, "structure": {"cell": {"a": 6.326, "b": 6.145, "c": 8.748, "alpha": 112.15, "beta": 92.32, "gamma": 102.2}, "sites": [["K", "1a", 0, 0, 0], ["Hg", "2i", 0.4733, 0.7227, 0.225], ["Mn", "1b", 0, 0, 0.5], ["Cl", "2i", 0.0719, 0.6658, 0.224], ["Cl", "2i", 0.2232, 0.8884, 0.6623], ["Cl", "2i", 0.2925, 0.2682, 0.4801], ["Cl", "2i", 0.4929, 0.284, 0.089]], "relaxed_in": "r²SCAN+U+rVV10 (U = 1.7 eV on Mn)", "starting_structure": "a calculated one from the Alexandria database"}, "ground_state": {"method": "r²SCAN+U+rVV10", "program": "dft", "energy_above_hull_meV_per_atom": 45, "magnetic_order": "antiferromagnetic"}, "notes_on_the_results": {"notes": ["Every transition is moved up by 1.05 eV, which makes the least direct gap 2.33 eV, as in HSE06. The band gap in HSE06 is 2.25 eV, and without phonons nothing is absorbed between the two.", "The transition across r²SCAN+U+rVV10's least direct gap is forbidden or nearly so: its Kane energy 2|p|²/m is under 0.01 eV. The first transition at that point whose mean Kane energy is 1 eV or more lies 2.91 eV higher.", "Some polarisation reaches 1 per μm at 2.33 eV, and at 2.53 eV all of them do, a spread of 0.20 eV. The first polarisation lies at 39° from c and the last at 46° from a, 86° apart.", "Up to 9 eV, the mean ε₂, smoothed by 0.1 eV, has peaks of 1.4 at 3.1 eV and 3.6 at 5.4 eV.", "The mean index rises by 0.1876 from 656 to 486 nm, for an Abbe number of 5.9, which doesn't count, since the crystal absorbs at or near those wavelengths.", "Sunlight (AM1.5G) offers 9.8 mA/cm² above the band gap of 2.25 eV, of which a film 500 nm thick on a mirror, with no reflection at its front, absorbs 8.0 by direct transitions. With only the radiative loss of a perfect absorber with that gap, a film's efficiency would be 14.3%.", "The remaining notes are on the crystal's structure and ground state.", "The crystal's relaxation moved far from the starting structure."]}, "run_times": {"this_property": ["HSE06 single point with band energies (24 atoms, 12 k-points, bands at 8 k-points, spin-polarised): 57 s on 32 vCPUs (Intel Xeon).", "r²SCAN+U+rVV10 single point with independent-particle optics (24 atoms, 72 k-points, 241 bands, k·p interpolation between the k-points, spin-polarised): 2.5 min on 16 vCPUs (Intel Xeon).", "r²SCAN+U+rVV10 single point with independent-particle optics (24 atoms, 72 k-points, 1 k-point for the optics, 46 empty bands, spin-polarised): 78 s on 16 vCPUs (Intel Xeon).", "Together these used 92 vCPU-minutes."]}}